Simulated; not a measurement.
{"formula": "Ba3SrSb2", "space_group": "Immm", "property": "relaxed structure and formation energy", "method": {"name": "r²SCAN+rVV10", "program": "dft"}, "notes": ["A learned potential took the relaxation's first steps, and DFT finished it. No distortion of lower symmetry was looked for, except any that an order of spins or orbitals brings, so the crystal may be unstable against one.", "The values with spin–orbit coupling rest on a further run, with no atom moved. All the others leave it out.", "The hull is built from a list of measured and predicted phases of these elements, in the same method. Most of those were relaxed by a learned potential and then loosely by DFT, which in a few left the potential's cell as it was.", "The states at the Fermi level are averaged over about 0.1 eV.", "A label such as Ba1 counts that element's sites, in the structure's order.", "The formation energy is relative to bcc Ba, fcc Sr (ferromagnetic in r²SCAN+rVV10, unlike the real metal; the moments lower that metal by about 8 meV per Sr atom) and rhombohedral Sb.", "Our list of phases has no other structure of this formula, so none was compared."], "structure": {"cell": {"a": 5.165, "b": 5.223, "c": 18.542}, "sites": [["Ba", "2a", 0, 0, 0], ["Ba", "4j", 0.5, 0, 0.1786], ["Sr", "2c", 0.5, 0.5, 0], ["Sb", "4j", 0.5, 0, 0.368]], "relaxed_in": "r²SCAN+rVV10", "before_relaxation": {"source": "a calculated one from the Alexandria database", "space_group": "Immm", "cell": {"a": 5.226, "b": 5.29, "c": 18.705}, "sites": [["Ba", "2a", 0, 0, 0], ["Ba", "4j", 0.5, 0, 0.1788], ["Sr", "2c", 0.5, 0.5, 0], ["Sb", "4j", 0.5, 0, 0.3682]]}}, "values": {"formation_energy_eV_per_atom": -1.091, "energy_above_hull_meV_per_atom": 31, "cohesive_energy_eV_per_atom": 3.46, "band_gap_eV": 0.0, "states_at_fermi_level_per_eV_per_atom": 0.52, "unenhanced_sommerfeld_coefficient_mJ_per_K2_per_mol_of_atoms": 1.23, "density_g_per_cm3": 4.93, "volume_Å3_per_atom": 41.69, "magnetic_order": "none", "formation_energy_with_spin_orbit_eV_per_atom": -1.093, "band_gap_with_spin_orbit_eV": 0.0, "states_at_fermi_level_with_spin_orbit_per_eV_per_atom": 0.51, "dimensions_of_bonding": 3, "is_polar": false, "nearest_neighbours_Å": {"Ba–Sb": 3.51, "Sr–Sb": 3.56}, "neighbours": {"Ba1": "4 Sb at 3.58 Å, 4 Sr at 3.67 Å and 4 Ba at 4.20 Å", "Ba2": "5 Sb (1 at 3.51 and 4 at 3.77 Å), 6 Ba (2 at 4.20 and 4 at 4.53 Å) and 2 Sr at 4.22 Å", "Sr": "4 Sb at 3.56 Å and 8 Ba (4 at 3.67 and 4 at 4.22 Å)", "Sb": "7 Ba (1 at 3.51, 2 at 3.58 and 4 at 3.77 Å) and 2 Sr at 3.56 Å"}, "lowest_mixture_of_other_formulas": [{"formula": "Ba5Sb3", "space_group": "P6_3/mcm", "share_of_atoms": 0.649, "formation_energy_eV_per_atom": -1.262, "structure_is_from": "the Materials Project"}, {"formula": "BaSrSb", "space_group": "I4/mmm", "share_of_atoms": 0.27, "formation_energy_eV_per_atom": -1.12, "structure_is_from": "our own calculations"}, {"formula": "BaSr17", "space_group": "C2/m", "share_of_atoms": 0.081, "formation_energy_eV_per_atom": -0.011, "structure_is_by_analogy": true}], "energy_above_that_mixture_meV_per_atom": 31}, "notes_on_the_results": {"notes": ["The relaxed crystal is itself among the listed phases, one from Alexandria.", "No moments survive from a start with parallel spins."], "on_the_method": {"known_error": "On compounds with a large volume per atom in our tests, it missed measured formation enthalpies by 0.06 eV per atom and volumes by 1.7% on average. Its competing phases and elements may have used any of our builds. Put on one zero, their energies agreed within 0.13 meV per atom in nine of ten, but about one magnetic run in fifty ended in another state."}}, "run_times": {"relaxation_and_ground_state": ["The learned potential PET-MAD, first guess at the structure, which DFT may not use (6 atoms): 16 s on 4 vCPUs (AMD EPYC).", "r²SCAN+rVV10 single point, 3 runs (6 atoms): from 11 s (36 k-points, spin-polarised) to 16 s (147 k-points, light settings) on 4 vCPUs (Intel Xeon), summing to 39 s.", "r²SCAN+rVV10 relaxation, 2 runs (6 atoms, 5 steps): 6 s (147 k-points) and 18 s (392 k-points) on 16 vCPUs.", "r²SCAN+rVV10 single point with band energies (6 atoms, 240 k-points, bands at 184 k-points): 5 s on 16 vCPUs (AMD EPYC).", "r²SCAN+rVV10 single point with density of states (6 atoms, 72 k-points, 576-point k-mesh for the density of states): 18 s on 16 vCPUs (Intel Xeon).", "r²SCAN+rVV10+SOC single point with density of states (6 atoms, 72 k-points, 576-point k-mesh for the density of states): 31 s on 16 vCPUs (Intel Xeon).", "Together these used 24 vCPU-minutes."]}}